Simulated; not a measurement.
{"formula": "Rb4LaCe3S8", "space_group": "R-3m", "property": "refractive index and optical absorption", "method": {"name": "r²SCAN+rVV10 by independent particles, moved to HSE06's gap, without excitons, local fields, phonons or spin–orbit coupling", "program": "dft", "known_error": "We have no test on magnets, and in our tests on 54 other crystals with direct gaps over 1.2 eV, it missed the refractive index measured below the gap by 3% on average."}, "notes": ["Spin–orbit coupling, which is left out, splits a partly filled f shell, and may change the gap and this spectrum markedly.", "The onsets share the error of HSE06's gap. We have no test on such magnets, and in our tests on 44 magnetic insulators of 3d metals HSE06 missed the measured gap by 0.7 eV on average.", "The remaining notes are on the crystal's structure and ground state.", "r²SCAN leaves the 4f electron of trivalent Ce at the Fermi level, which can make an insulator a metal. A partly filled 4f shell has several states in r²SCAN, and a calculation can end in one that is up to 0.1 eV per atom above the lowest.", "r²SCAN+rVV10 can choose the wrong magnetic order, or give one to a crystal that really has none."], "caution": "Some of these results are doubtful; see the notes after them.", "structure": {"cell": {"a": 8.512, "c": 22.786}, "sites": [["Rb", "3a", 0, 0, 0], ["Rb", "9e", 0.5, 0, 0], ["La", "3b", 0, 0, 0.5], ["Ce", "9d", 0.5, 0, 0.5], ["S", "6c", 0, 0, 0.233], ["S", "18h", 0.1654, 0.8346, 0.1]], "relaxed_in": "r²SCAN+rVV10", "starting_structure": "a calculated one from the Alexandria database"}, "values": {"refractive_index_at_long_wavelengths": 1.99, "electronic_permittivity": 3.96, "refractive_index_at_589_nm": 2.04, "refractive_index_at_589_nm_by_polarisation": {"across c": 2.08, "along c": 1.97}, "birefringence_at_long_wavelengths": 0.091, "birefringence_at_589_nm": 0.107, "abbe_number": 23, "onset_of_direct_absorption_at_1_per_μm_eV": 3.04, "onset_above_band_gap_eV": 0.04, "onset_of_direct_absorption_at_10_per_μm_eV": 5.39, "direct_absorption_at_589_nm_per_μm": 0, "efficiency_of_an_ideal_solar_cell_0.5_μm_thick_by_direct_absorption_percent": 3.5}, "ground_state": {"method": "r²SCAN+rVV10", "program": "dft", "energy_above_hull_meV_per_atom": 0, "magnetic_order": "ferromagnetic", "kind_of_order_is_decided_in_this_method": false}, "notes_on_the_results": {"notes": ["Every transition is moved up by 2.16 eV, which makes the least direct gap 3.00 eV, as in HSE06. That is also its band gap. The calculated cell is nearly 4 copies of a smaller one, whose bands it folds together, so the least direct gap here may be an indirect gap of that smaller cell.", "The transition across r²SCAN+rVV10's least direct gap, at Γ in this cell's folded zone, is weak: its Kane energy 2|p|²/m is 0.04 eV, as a mean over polarisations (0.05 across c and 0.02 along c). Several states lie at each end, and the Kane energy is summed over those at one end. The first transition at that point whose mean Kane energy is 1 eV or more lies 2.31 eV higher.", "The polarisations' onsets lie close together: their spread, from where one reaches 1 per μm to where all do, is 0.05 eV.", "Up to 10 eV, the mean ε₂, smoothed by 0.1 eV, has peaks of 0.34 at 3.2 eV, 5.2 at 6.2 eV and 6.7 at 8.9 eV.", "Sunlight (AM1.5G) offers 1.9 mA/cm² above the band gap of 3.00 eV, of which a film 500 nm thick on a mirror, with no reflection at its front, absorbs 1.4. With only the radiative loss of a perfect absorber with that gap, a film's efficiency would be 3.5%. That is as uncertain as the absorption near the edge.", "The shift exceeds the gap that it corrects, so the strength of the absorption near the edge is uncertain. Where that absorption is strong, the index is uncertain too, even at long wavelengths. In a magnet one shift for all transitions is crude, and those within an ion's own shell, which colour many such crystals, are missing. r²SCAN+rVV10 misplaces the f levels of La and Ce, so the transitions from or to them are unreliable.", "The remaining notes are on the crystal's structure and ground state.", "The magnetic order is undecided, since the lowest states are too close to rank with confidence.", "Beside the open 4f shell of trivalent Ce, the gap in r²SCAN+rVV10 usually opens at the 4f levels, and one of this size was typically a third of HSE06's in our tests."]}, "run_times": {"this_property": ["HSE06 single point with band energies (16 atoms, 16 k-points, bands at 2 k-points, spin-polarised): 5.4 min on 16 vCPUs (Intel Xeon).", "r²SCAN+rVV10 single point with independent-particle optics, 2 runs (16 atoms, 108 k-points, spin-polarised): 56 s (1 k-point for the optics, 74 empty bands) and 19 min (132 empty bands, k·p interpolation between the k-points) on 16 vCPUs.", "Together these used 6.8 vCPU-hours."]}}